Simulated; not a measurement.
{"formula": "HfTi8", "space_group": "I4/mmm", "property": "relaxed structure and formation energy", "method": {"name": "r²SCAN", "program": "dft", "known_error": "On alloys and other crystals with few anions or none in our tests, it missed measured formation enthalpies by 0.05 eV per atom and volumes by 1.5% on average. Its competing phases and elements may have used any of our builds. Put on one zero, their energies agreed within 0.13 meV per atom in nine of ten, but about one magnetic run in fifty ended in another state."}, "notes": ["A learned potential took the relaxation's first steps, and DFT finished it. No distortion of lower symmetry was looked for, except any that an order of spins or orbitals brings, so the crystal may be unstable against one.", "The values with spin–orbit coupling rest on a further run, with no atom moved. All the others leave it out.", "The hull is built from a list of measured and predicted phases of these elements, in the same method. Most of those were relaxed by a learned potential and then loosely by DFT, which in a few left the potential's cell as it was.", "In our tests the cohesive energies of 22 transition metals missed by 0.4 eV per atom on average, and a compound carries its elements' errors in proportion.", "The states at the Fermi level are averaged over about 0.1 eV.", "A label such as Ti1 counts that element's sites, in the structure's order.", "The formation energy is relative to hcp Hf and ω-Ti (lower in r²SCAN than its usual form).", "Our list of phases has no other structure of this formula, so none was compared."], "structure": {"cell": {"a": 8.832, "c": 4.134}, "sites": [["Hf", "2a", 0, 0, 0], ["Ti", "8h", 0.3289, 0.3289, 0], ["Ti", "8i", 0.3357, 0, 0]], "relaxed_in": "r²SCAN", "before_relaxation": {"source": "a calculated one from the Alexandria database", "space_group": "I4/mmm", "cell": {"a": 8.823, "c": 4.13}, "sites": [["Hf", "2a", 0, 0, 0], ["Ti", "8h", 0.3292, 0.3292, 0], ["Ti", "8i", 0.336, 0, 0]]}}, "values": {"formation_energy_eV_per_atom": 0.098, "energy_above_hull_meV_per_atom": 104, "cohesive_energy_eV_per_atom": 4.77, "band_gap_eV": 0.0, "states_at_fermi_level_per_eV_per_atom": 1.55, "unenhanced_sommerfeld_coefficient_mJ_per_K2_per_mol_of_atoms": 3.64, "density_g_per_cm3": 5.78, "volume_Å3_per_atom": 17.92, "magnetic_order": "none", "formation_energy_with_spin_orbit_eV_per_atom": 0.095, "band_gap_with_spin_orbit_eV": 0.0, "states_at_fermi_level_with_spin_orbit_per_eV_per_atom": 1.53, "dimensions_of_bonding": 3, "is_polar": false, "nearest_neighbours_Å": {"Ti–Ti": 2.86, "Hf–Ti": 2.96}, "neighbours": {"Hf": "12 Ti (4 at 2.96 and 8 at 2.97 Å) [cuboctahedron]", "Ti1": "10 Ti at 2.86 to 3.02 Å and 2 Hf at 2.97 Å [cuboctahedron]", "Ti2": "11 Ti (1 at 2.90, 6 at 2.91 and 4 at 2.94 Å) and 1 Hf at 2.96 Å [cuboctahedron]"}, "lowest_mixture_of_other_formulas": [{"formula": "Ti", "share_of_atoms": 0.667}, {"formula": "HfTi2", "space_group": "P6/mmm", "share_of_atoms": 0.333, "formation_energy_eV_per_atom": -0.017, "structure_is_from": "OQMD"}], "energy_above_that_mixture_meV_per_atom": 104}, "notes_on_the_results": {"notes": ["No lower state came from starting with parallel or opposed spins. The first, coarse run had moments, which died in the relaxation."]}, "run_times": {"relaxation_and_ground_state": ["The learned potential PET-MAD, first guess at the structure, which DFT may not use (9 atoms): 15 s on 4 vCPUs (AMD EPYC).", "r²SCAN single point, 12 runs (9 atoms): from 9 s (320 k-points, light settings) to 43 s (320 k-points, spin-polarised, light settings) on 4 vCPUs (AMD EPYC), summing to 4.9 min.", "r²SCAN single point, 6 runs (spin-polarised, light settings): from 12 s (18 atoms, 160 k-points) to 34 s (18 atoms, 180 k-points) on 16 vCPUs (AMD EPYC), summing to 2.1 min.", "r²SCAN relaxation, 3 runs (9 atoms): from 12 s (648 k-points, 5 steps) to 37 s (320 k-points, spin-polarised, 6 steps) on 16 vCPUs (AMD EPYC), summing to 77 s.", "r²SCAN single point with band energies (9 atoms, 320 k-points, bands at 145 k-points): 9 s on 16 vCPUs (AMD EPYC).", "r²SCAN single point with density of states (9 atoms, 192 k-points, 1,536-point k-mesh for the density of states): 20 s on 4 vCPUs (AMD EPYC).", "r²SCAN+SOC single point with density of states (9 atoms, 192 k-points, 1,536-point k-mesh for the density of states): 22 s on 16 vCPUs (AMD EPYC).", "Together these used 85 vCPU-minutes."]}}